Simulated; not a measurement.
{"film": "amorphous In–Ga–Zn oxide (In:Ga:Zn = 4:2:3)", "defect": "two H in an oxygen vacancy", "method": "Plane-wave PAW DFT in VASP 6.6.1, with the potentials In_d, Ga_d_GW, Zn, O and H, at 450 eV, in a periodic amorphous cell of about 72 metal atoms, made self-consistent at the one k-point (¼, ¼, ¼). Each run begins with a rough one in PBEsol, which in a charged cell gives a BRMIX warning, as it starts from neutral atoms. Every run is a single point at a structure that r²SCAN relaxed in our DFT code, in a cell that a learned potential had quenched. A defect's structure is a minimum from a search about one site. It needn't be the lowest there, nor its charge the stable one. The cell has one defect for about 100 O, and a uniform background cancels any charge. Its O are matched to the perfect film's by the least movement, which also names any vacant site, and a distance from the defect is from the nearest of that site and its H. r²SCAN and LAK are meta-GGAs, and HSE06 is a screened hybrid. A shift is a core electron's binding energy, as XPS sees it, less its element's mean in the perfect cell. An initial-state shift has no hole, and is that of the depth of r²SCAN's 1s level, for the metals too. A shift with the hole comes from the cost in total energy of taking an electron from one atom's O 1s, In 3d, Ga 2p or Zn 2p shell and out of the cell, while the valence electrons relax, without spin, and the atoms and the other core electrons are held. That cost less the 1s level's depth is set against its mean over eight O, or two atoms of that metal, drawn at random from the perfect cell, and the difference is added to the initial-state shift. A defect's cell is aligned with the perfect one on the levels of the half of the atoms that lie furthest from the defect. The atoms described are any hydroxyl's O, the nearest metal to any H on metal and, where electrons are trapped, the nearby metal or pair of metals whose spheres gain most s electrons in r²SCAN. Beside an H, those must also match the metals that hold the electrons in our DFT code. If that leaves no O or no metal, the most changed one is added, which is that within 4 Å whose 1s level the defect moves most, up or down. In, Ga and Zn count as bonded to O within 2.65, 2.35 and 2.5 Å, and to H within 2.45, 2.2 and 2.25, and H to O within 1.3.", "film's_making": "The film is modelled by 6 cubic, periodic and stoichiometric cells of 168 atoms, with no surface and no hydrogen of their own. A learned potential cooled each from a melt, at 10 K/ps from 1,900 to 700 K, at no pressure. 2 more of this film's cells were dropped for beginning to crystallise. r²SCAN relaxed the cells to zero pressure, though a cube keeps a shear stress of about 1 GPa, and aged them: it put a vacancy (neutral, and +2) or a proton at each O, or a hydride beside each metal atom, relaxed, undid that and relaxed again, and kept any form that was over 0.04 eV lower with no O–O or metal–metal bond. A wider search can still find lower ones. A sputtered or ALD film isn't made so, and its structure may differ.", "known_errors": "An initial-state shift can have the wrong sign beside a defect: in our first 450 or so defects, r²SCAN's hole added 0.4 to 1.0 eV at a hydroxyl, and took 0.3 to 1.0 eV from a metal with trapped electrons, 0.2 ± 0.1 from a hydride's metal and 0.1 ± 0.2 from an O beside a vacancy. Beside a charged defect that was alone, with no free carriers, the shifts would be roughly 0.2 eV higher for each positive charge and lower for each negative one, which can be 100% of them, and that isn't added. The few drawn atoms leave the zero of the shifts with a hole unsure by about 0.04 eV, or 8% of a shift of 0.5 eV. In five defects' cells, a cutoff of 600 eV or four k-points moved r²SCAN's shifts by at most 0.01 eV, or 2% of their mean size. Between gases, such shifts were within about 5% of those of PySCF with all electrons, though each metal had only two or three gases. No larger cell was tried, and no second code has repeated a film.", "lab_check": "Against hydroxyls' measured O 1s shifts in eight crystalline hydroxides and oxyhydroxides, r²SCAN's were 14% (0.16 eV) off on average, mostly too small, which passes our bar of 25%. LAK's and HSE06's were 12% off. In amorphous InGaZnO₄, ZnGa₂O₄ and ZnAl₂O₄, seven separations of O 1s from a metal's line, less the same in that metal's own oxide, were 92% (0.23 eV) off in r²SCAN, which misses that bar, though the sources themselves scatter by 0.1 to 0.3 eV. The shifts of metal–metal bonds in GaSe and InSe had the right sign and were 33% too small, but are too few for a test. No shift at a vacancy or a hydride was checked.", "series": "XPS shifts: pairs of H in oxygen vacancies in amorphous In–Ga–Zn oxide (In:Ga:Zn = 4:2:3)", "cell": {"name": "cell 4, site 127", "atoms_with_no_defect": "In32 Ga16 Zn24 O96", "side_Å": 12.96, "film's_density_g/cm³": 6.04}, "charge": "0", "hydrogen_is": "two H on metals", "metals_about_the_vacant_site_in_the_perfect_film": "In3Zn", "atoms_within_4_Å_of_the_defect_or_described_below,_by_their_numbers_in_this_cell,_xyz_in_Å": "the vacant site: -0.31 -1.26 -0.42; H 167: 0.00 0.00 0.00; H 168: -0.76 -1.70 -1.09; In 15: 0.26 -3.11 -1.57; In 4: 1.75 -0.48 -0.28; Ga 32: 0.22 1.37 1.25; Zn 66: -2.33 -0.65 -0.46; O 141: -0.38 -0.01 2.40; O 81: -0.56 2.40 -0.16; In 20: -0.41 -2.16 1.90; O 140: -2.38 -2.23 0.76; Zn 52: -0.60 1.42 -2.02; O 156: 2.07 1.15 1.10; O 154: 1.01 0.23 -2.41; O 161: -0.36 -2.60 -3.62; O 158: -0.41 -3.85 0.54; O 104: -2.26 0.42 -2.07; O 112: 2.17 -2.49 -0.93; O 73: 1.68 -1.80 1.56; O 76: -1.68 -4.38 -1.85; Ga 44: -2.30 -3.99 -0.05; O 117: -2.77 0.59 1.10; Ga 39: -2.01 -3.41 -3.46; Zn 59: 0.40 -0.81 -4.03; Zn 69: -2.57 2.36 0.43; O 144: -3.40 -2.22 -3.37; O 100: -4.36 -0.87 -0.78; O 143: 0.25 2.45 2.80; O 121: 3.70 -0.16 -0.98; Ga 41: 2.79 -3.19 0.84; In 2: -2.98 -0.28 -3.97; O 77: 1.26 -4.87 -2.23; In 7: -2.50 -0.20 3.07", "atoms": [{"line": "O 1s of atom 140", "is": "the most changed O within 4 Å", "neighbours_(and_how_many_O_each_metal_has)": "Ga at 1.93 Å (5 O), Zn at 2.01 Å (4 O), In at 2.17 Å (6 O), In at 2.28 Å (5 O)", "from_the_defect_Å": 2.52, "in_the_perfect_film": "Ga at 1.89 Å (5 O), Zn at 2.08 Å (5 O), In at 2.10 Å (6 O), In at 2.26 Å (6 O)", "moved_from_there_Å": 0.16, "initial-state_shift_in_r²SCAN_eV": -0.04, "of_which_the_change_from_the_perfect_film_eV": 0.38, "shift_with_the_hole_eV": {"r²SCAN": -0.22, "LAK": -0.23, "HSE06": -0.23}}, {"line": "In 3d of atom 4", "is": "the nearest metal to an H on metal", "neighbours": "O at 2.10, 2.16, 2.16, 2.27 and 2.36 Å; H at 1.84 Å; nearest metal Ga at 2.85 Å", "from_the_defect_Å": 1.84, "in_the_perfect_film": "O at 2.03, 2.11, 2.13, 2.17, 2.30 and 2.33 Å; nearest metal Ga at 3.09 Å", "moved_from_there_Å": 0.17, "initial-state_shift_in_r²SCAN_eV": 0.29, "of_which_the_change_from_the_perfect_film_eV": 0.6, "shift_with_the_hole_eV": {"r²SCAN": 0.13, "LAK": 0.14, "HSE06": 0.12}}, {"line": "In 3d of atom 15", "is": "the nearest metal to an H on metal", "neighbours": "O at 2.11, 2.13, 2.20, 2.33 and 2.34 Å; H at 1.81 Å; nearest metal Ga at 2.97 Å", "from_the_defect_Å": 1.81, "in_the_perfect_film": "O at 2.11, 2.14, 2.16, 2.21, 2.21 and 2.34 Å; nearest metal Ga at 3.02 Å", "moved_from_there_Å": 0.12, "initial-state_shift_in_r²SCAN_eV": 0.07, "of_which_the_change_from_the_perfect_film_eV": 0.04, "shift_with_the_hole_eV": {"r²SCAN": -0.09, "LAK": -0.08, "HSE06": -0.1}}], "other_atoms_within_4_Å": {"columns": "the atom (and its neighbours), its distance from the defect in Å, its initial-state shift in r²SCAN, and the change in that from the perfect film, in eV", "rows": ["Ga 32 (4 O and 1 H, was 4 O) 1.87 0.15 0.15", "Zn 66 (4 O and 1 H, was 5 O) 1.99 -0.01 0.52", "O 141 (In2Ga2) 2.43 -0.14 0.01", "O 81 (InGaZn2) 2.47 0.77 -0.12", "In 20 (5 O, was 6 O) 2.49 0.28 0.60", "Zn 52 (4 O) 2.55 0.33 0.04", "O 156 (In2GaZn, was InGaZn) 2.61 -0.12 0.23", "O 154 (In2Zn2) 2.62 0.36 0.01", "O 161 (InGaZn) 2.71 -0.12 -0.23", "O 158 (In2GaZn) 2.72 0.05 0.16", "O 104 (InZn3) 2.78 -0.37 0.17", "O 112 (In3Ga) 2.82 0.32 0.20", "O 73 (In2Ga2) 2.86 0.51 0.31", "O 76 (In2Ga2) 2.94 0.78 -0.04", "Ga 44 (5 O) 2.95 0.36 0.19", "O 117 (InZn2) 3.04 -0.58 0.01", "Ga 39 (4 O) 3.18 0.23 -0.03", "Zn 59 (4 O) 3.28 0.30 0.02", "Zn 69 (4 O) 3.52 0.13 0.01", "O 144 (In2Ga) 3.53 0.30 0.01", "O 100 (In2Zn2) 3.70 -0.37 0.14", "O 143 (Ga3) 3.73 0.20 -0.14", "O 121 (In4) 3.83 -0.01 0.16", "Ga 41 (5 O) 3.87 -0.04 0.15", "In 2 (5 O) 3.90 -0.01 0.03", "O 77 (In2Zn2) 3.94 0.21 0.11", "In 7 (6 O) 3.97 -0.13 0.07"]}, "initial-state_shifts_in_r²SCAN_of_the_cell's_95_O": {"mean_change_from_the_perfect_film_of_the_17_within_4_Å_eV": 0.08, "greatest_eV": {"here": 0.78, "at_the_same_sites_in_the_perfect_film": 0.89}, "number_over_+0.8_eV": {"here": 0, "at_the_same_sites_in_the_perfect_film": 2}}, "mean_seconds_for_one_hole_on_16_vCPUs,_with_the_last_two_starting_from_r²SCAN's_orbitals": {"the start in PBEsol": 279, "r²SCAN": 463, "LAK": 611, "HSE06": 2734}, "run_times": ["r²SCAN ground state, with core levels and field gradients, in VASP, 2 runs (168 to 169 atoms): 431 to 715 s each on 16 vCPUs (AMD EPYC).", "single points with a core hole in r²SCAN, then LAK, then HSE06, in VASP, 3 runs (169 atoms): 3,466 to 4,460 s each on 16 vCPUs (AMD EPYC, Intel Xeon).", "LAK ground state, with core levels and field gradients, in VASP (169 atoms): 886 s on 16 vCPUs (Intel Xeon).", "HSE06 ground state, with core levels and field gradients, in VASP (169 atoms): 3,464 s on 16 vCPUs (AMD EPYC)."]}